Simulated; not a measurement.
{"formula": "Ba3As14", "space_group": "P2_1/c", "property": "refractive index and optical absorption", "method": {"name": "r²SCAN+rVV10 by independent particles, moved to HSE06's gap, without excitons, local fields, phonons or spin–orbit coupling", "program": "dft", "known_error": "In our tests on 54 crystals with direct gaps over 1.2 eV, it missed the refractive index measured below the gap by 3% on average, while Abbe numbers were about a quarter too high, and absorption near the edge was often only half the measured."}, "notes": ["Local fields, which are strong in a molecule or a molecular ion, would lower the index most along its bonds, and can halve the birefringence.", "The onsets share the error of HSE06's gap. In our tests on 150 semiconductors to which it gave 1 to 4 eV, HSE06 missed the measured gap by 0.3 eV on average, and was up to about 1 eV too narrow in ionic ones.", "Coordinates of k are in the reciprocal axes of the conventional cell.", "The remaining notes are on the crystal's structure and ground state.", "The gap in r²SCAN+rVV10 is typically 20 to 30% too narrow, by our tests."], "values": {"refractive_index_at_long_wavelengths": 3.23, "electronic_permittivity": 10.5, "refractive_index_at_589_nm": 4.12, "refractive_index_at_589_nm_by_polarisation": {"at 10° from a": 4.03, "along b": 4.13, "nearly perpendicular to the ab plane": 4.22}, "birefringence_at_long_wavelengths": 0.161, "birefringence_at_589_nm": 0.182, "abbe_number": null, "onset_of_direct_absorption_at_1_per_μm_eV": 1.84, "onset_above_band_gap_eV": 0.08, "onset_of_direct_absorption_at_10_per_μm_eV": 2.03, "direct_absorption_at_589_nm_per_μm": 12, "efficiency_of_an_ideal_solar_cell_0.5_μm_thick_by_direct_absorption_percent": 24.9}, "structure": {"cell": {"a": 6.866, "b": 13.671, "c": 12.18, "beta": 124.09}, "sites": [["Ba", "2a", 0, 0, 0], ["Ba", "4e", 0.1816, 0.1565, 0.3742], ["As", "4e", 0.0409, 0.1437, 0.639], ["As", "4e", 0.2587, 0.2213, 0.1322], ["As", "4e", 0.2932, 0.5031, 0.1855], ["As", "4e", 0.3155, 0.079, 0.8724], ["As", "4e", 0.3438, 0.7183, 0.7202], ["As", "4e", 0.3539, 0.686, 0.5265], ["As", "4e", 0.3899, 0.5595, 0.8238]], "relaxed_in": "r²SCAN+rVV10", "starting_structure": "a measured one from the Crystallography Open Database"}, "ground_state": {"method": "r²SCAN+rVV10", "program": "dft", "energy_above_hull_meV_per_atom": 0, "magnetic_order": "none"}, "notes_on_the_results": {"notes": ["Every transition is moved up by 0.37 eV, which makes the least direct gap 1.81 eV, as in HSE06. The band gap in HSE06 is 1.76 eV, and without phonons nothing is absorbed between the two.", "The transition across r²SCAN+rVV10's least direct gap, at a point near k = (0.44, 0.01, −0.2), is weak: its Kane energy 2|p|²/m is 0.03 eV, as a mean over polarisations. The first transition at that point whose mean Kane energy is 1 eV or more lies 0.69 eV higher.", "Some polarisation reaches 1 per μm at 1.82 eV, and at 1.92 eV all of them do, a spread of 0.10 eV. The first polarisation lies at 44° from a and the last at 18° from c, 82° apart.", "Up to 9 eV, the mean ε₂, smoothed, has a peak of 14 at 4.1 eV.", "Light of 589 nm lies above the direct gap, so the index there is the real part of a complex one, which we haven't tested and which can change fast with the wavelength. The mean index doesn't rise from 656 nm to 486, where it is 4.03 and 3.99, so it has no Abbe number.", "Sunlight (AM1.5G) offers 20.8 mA/cm² above the band gap of 1.76 eV, of which a film 500 nm thick on a mirror, with no reflection at its front, absorbs 18.6 by direct transitions. With only the radiative loss of a perfect absorber with that gap, a film's efficiency would be 24.9%."]}, "run_times": {"this_property": ["HSE06 single point with band energies (34 atoms, 6 k-points, bands at 11 k-points): 2.1 min on 32 vCPUs (AMD EPYC).", "r²SCAN+rVV10 single point with independent-particle optics, 2 runs (34 atoms, 16 k-points): 51 s (1 k-point for the optics, 82 empty bands) and 40 min (198 empty bands) on 16 vCPUs (AMD EPYC).", "Together these used 12 vCPU-hours."]}}